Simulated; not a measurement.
{"formula": "Cs2OsCl4F2", "space_group": "I4/mmm", "property": "band gap", "method": {"name": "HSE06, without phonons or spin–orbit coupling", "program": "dft", "known_error": "In our one test on a magnet of a 4d or 5d metal HSE06's gap was about 2 eV wider than the measured one, and in 44 magnetic insulators of 3d metals it missed by 0.7 eV on average."}, "notes": ["Whether the gap is direct is judged in the zone of the magnetic cell, which is twice as large as the crystal's primitive cell and folds its bands.", "Spin–orbit coupling, which is left out, may change this gap.", "The remaining notes are on the crystal's structure and ground state.", "The magnetic orders were compared without spin–orbit coupling, which is strong on Os, and can change which is lowest.", "r²SCAN+rVV10 can choose the wrong magnetic order, or give one to a crystal that really has none."], "caution": "The crystal's structure or ground state is in some doubt; see the notes after the results.", "values": {"band_gap_eV": 2.1, "gap_type": "indirect, but nearly direct", "least_direct_gap_eV": 2.13, "band_gap_with_spin_orbit_eV": null}, "structure": {"cell": {"a": 6.994, "c": 10.011}, "sites": [["Cs", "4d", 0, 0.5, 0.25], ["Os", "2a", 0, 0, 0], ["Cl", "8h", 0.238, 0.238, 0], ["F", "4e", 0, 0, 0.1912]], "relaxed_in": "r²SCAN+rVV10", "starting_structure": "a calculated one, made by putting other elements into a structure from the Materials Project or the Crystallography Open Database and relaxing it with the learned potential PET-OMat"}, "ground_state": {"method": "r²SCAN+rVV10", "program": "dft", "energy_above_hull_meV_per_atom": 5, "band_gap_eV": 0.84, "band_gap_with_spin_orbit_eV": 0.57, "magnetic_order": "antiferromagnetic"}, "notes_on_the_results": {"notes": ["HSE06 with spin–orbit coupling isn't set up here for magnets. The change that the coupling makes in r²SCAN+rVV10 would leave a gap of 1.83 eV, but what it does to this partly filled shell there needn't hold in HSE06.", "The remaining notes are on the crystal's structure and ground state.", "By the formula's charges, its Os has four 5d electrons, and in an octahedron spin–orbit coupling usually leaves such an ion with no moment (J = 0). So the real crystal may well have no moments on Os, and no order of them. In our tests K₂OsBr₆ and Ba₂YIrO₆ kept their moments even with the coupling, though both are really non-magnetic (Warzanowski et al., doi:10.1103/PhysRevB.108.125120, 2023; and Hammerath et al., arXiv:1707.06027, 2017)."]}, "run_times": {"this_property": ["HSE06 single point with band energies (18 atoms, 18 k-points, bands at 4 k-points, spin-polarised): 34 s on 16 vCPUs (AMD EPYC)."]}}